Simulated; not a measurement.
{"formula": "Cs3AcU2S9", "space_group": "P-3m1", "property": "effective masses", "method": {"name": "r²SCAN+rVV10 without spin–orbit coupling or phonons, as the bare bands' conductivity masses, averaged over each edge's carriers at 300 K", "program": "The DFT code and BoltzTraP2 26.3.1"}, "notes": ["A carrier's mass is the harmonic mean over directions.", "The distance to the next band is the least at one k-point, among the states within 0.1 eV of the edge.", "A density-of-states mass gives the effective density of states at 300 K, and can lie under the conductivity mass where a band isn't parabolic.", "Spin–orbit coupling splits a degenerate valence top, and can make the holes' density-of-states mass lighter.", "Values are capped at 50 mₑ. A heavier mass is only rough, and the interpolation's noise can make it far too light.", "In reality an actinide's 5f bands are much changed by spin–orbit coupling and by correlation, which are left out, so the figures for any edge that is made of them are only a rough guide.", "The remaining notes are on the crystal's structure and ground state.", "The ground state's two gaps alone don't show whether spin–orbit coupling has inverted the bands.", "With spin–orbit coupling a gap in r²SCAN+rVV10 is usually too narrow, unless the bands are inverted, so it needn't be nearer the real one than the gap without."], "caution": "Some of these results are doubtful; see the notes after them.", "structure": {"cell": {"a": 7.533, "c": 9.304}, "sites": [["Cs", "1a", 0, 0, 0], ["Cs", "2d", "1/3", "2/3", 0.3351], ["Ac", "1b", 0, 0, 0.5], ["U", "2d", "1/3", "2/3", 0.8434], ["S", "3e", 0.5, 0, 0], ["S", "6i", 0.178, 0.822, 0.6884]], "relaxed_in": "r²SCAN+rVV10", "starting_structure": "a calculated one from the Alexandria database"}, "values": {"electron_mass_mₑ": "over 50", "electron_masses_by_direction_mₑ": {"in the ab plane": "over 50", "along c": "over 50"}, "electron_density_of_states_mass_mₑ": 27, "effective_density_of_conduction_states_at_300_K_per_cm3": 3.6e+21, "conduction_bottom_at": "A", "distance_to_the_next_conduction_band_eV": 0.0, "hole_mass_mₑ": 0.79, "hole_masses_by_direction_mₑ": {"in the ab plane": 0.71, "along c": 0.99}, "hole_density_of_states_mass_mₑ": 3.7, "effective_density_of_valence_states_at_300_K_per_cm3": 1.8e+20, "valence_top_at": "A", "distance_to_the_next_valence_band_eV": 0.0}, "ground_state": {"method": "r²SCAN+rVV10", "program": "dft", "energy_above_hull_meV_per_atom": 57, "magnetic_order": "none"}, "notes_on_the_results": {"notes": ["Electrons, whose edge lies at A: 67 mₑ in the ab plane and 210 along c, with a harmonic mean of 87. Their density-of-states mass, with all bands and valleys, is 27.5 mₑ. At the edge's own wavevector, the next band lies 0.04 eV higher. Among the states within 0.1 eV of the edge, that vertical distance falls to zero.", "Three bands meet at the valence top, to within 5 meV.", "HSE06 puts the conduction bottom at Γ, so the electrons' masses may differ from these.", "The interpolation failed our checks on a uniform k-mesh of 144 points, so these masses are from one of 448, with any finer points near the band edges.", "The remaining notes are on the crystal's structure and ground state.", "At its size, the gap in r²SCAN+rVV10 is typically 20 to 40% too narrow, by our tests, and can be under half the real one."], "on_the_method": {"known_error": "We have no test on bands as narrow as its electrons', whose masses depend strongly on the functional, and whose real carriers often hop as small polarons."}}, "run_times": {"this_property": ["r²SCAN+rVV10 single point with band energies, 12 runs (15 atoms, 4×4×4 k-mesh): from 33 s (bands at 24 k-points) to 2.4 min (bands at 743 k-points) on 16 vCPUs (Intel Xeon), summing to 16 min.", "BoltzTraP2, band interpolation and Boltzmann transport (15 atoms, 13 bands, 615 irreducible k-points): 15 s on 4 vCPUs (AMD EPYC).", "BoltzTraP2, band interpolation and Boltzmann transport (15 atoms, 13 bands, 1,474 irreducible k-points): 85 s on 32 vCPUs (AMD EPYC).", "Together these used 5.1 vCPU-hours."]}}